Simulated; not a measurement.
{"formula": "Mg2Rh6C", "space_group": "Fm-3m", "property": "relaxed structure and formation energy", "method": {"name": "r²SCAN", "program": "dft", "known_error": "On alloys and other crystals with few anions or none in our tests, it missed measured formation enthalpies by 0.05 eV per atom and volumes by 1.5% on average. Its competing phases and elements may have used one too. Put on one zero, their energies agreed within 0.13 meV per atom in nine of ten, but about one magnetic run in fifty ended in another state."}, "notes": ["A learned potential took the relaxation's first steps, and DFT finished it. No distortion of lower symmetry was looked for, except any that an order of spins or orbitals brings, so the crystal may be unstable against one.", "The hull is built from a list of measured and predicted phases of these elements, in the same method. Most of those were relaxed by a learned potential and then loosely by DFT, which in a few left the potential's cell as it was.", "In our tests the cohesive energies of 22 transition metals missed by 0.4 eV per atom on average, and a compound carries its elements' errors in proportion.", "The states at the Fermi level are averaged over about 0.1 eV.", "The formation energy is relative to hcp Mg, fcc Rh and graphite.", "Our list of phases has no other structure of this formula, so none was compared."], "values": {"formation_energy_eV_per_atom": -0.288, "energy_above_hull_meV_per_atom": 0, "cohesive_energy_eV_per_atom": 5.14, "band_gap_eV": 0.0, "states_at_fermi_level_per_eV_per_atom": 0.61, "unenhanced_sommerfeld_coefficient_mJ_per_K2_per_mol_of_atoms": 1.44, "density_g_per_cm3": 9.27, "volume_Å3_per_atom": 13.49, "magnetic_order": "none", "dimensions_of_bonding": 3, "is_polar": false, "nearest_neighbours_Å": {"Rh–C": 2.02, "Mg–Rh": 2.78}, "neighbours": {"Mg": "12 Rh at 2.78 Å [cuboctahedron]", "Rh": "1 C at 2.02 Å, 8 Rh (4 at 2.70 and 4 at 2.85 Å) and 4 Mg at 2.78 Å", "C": "6 Rh at 2.02 Å [CRh₆ octahedron]"}, "shortest_distances_of_other_pairs_Å": {"Mg–Mg": 3.93}, "lowest_mixture_of_other_formulas": [{"formula": "MgRh3C", "space_group": "Pm-3m", "share_of_atoms": 0.556, "formation_energy_eV_per_atom": -0.267, "structure_is_by_analogy": true}, {"formula": "MgRh3", "space_group": "Imm2", "share_of_atoms": 0.444, "formation_energy_eV_per_atom": -0.267, "structure_is_from": "the Materials Project"}], "energy_above_that_mixture_meV_per_atom": -22}, "structure": {"cell": {"a": 7.86}, "sites": [["Mg", "8c", 0.25, 0.25, 0.25], ["Rh", "24e", 0.2567, 0, 0], ["C", "4a", 0, 0, 0]], "relaxed_in": "r²SCAN", "before_relaxation": {"source": "a calculated one from the Alexandria database", "space_group": "Fm-3m", "cell": {"a": 7.946}, "sites": [["Mg", "8c", 0.25, 0.25, 0.25], ["Rh", "24e", 0.2568, 0, 0], ["C", "4a", 0, 0, 0]]}}, "notes_on_the_results": {"notes": ["The relaxed crystal is itself among the listed phases, one from Alexandria.", "No lower state came from starting with parallel spins."]}, "run_times": {"relaxation_and_ground_state": ["The learned potential PET-MAD, first guess at the structure, which DFT may not use (9 atoms): 11 s on 4 vCPUs (Intel Xeon).", "r²SCAN single point, 5 runs (9 atoms): from 6 s (7×7×7 k-mesh, light settings) to 10 s (9×9×9 k-mesh) on 4 vCPUs (AMD EPYC), summing to 42 s.", "r²SCAN relaxation (9 atoms, 7×7×7 k-mesh, 6 steps): 8 s on 4 vCPUs (AMD EPYC).", "r²SCAN single point with band energies (9 atoms, 7×7×7 k-mesh, bands at 72 k-points): 12 s on 4 vCPUs (AMD EPYC).", "Together these used 4.9 vCPU-minutes."]}}